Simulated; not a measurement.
{"formula": "C22H18CuLu2N2O18", "space_group": "P-1", "property": "refractive index and optical absorption", "method": {"name": "r²SCAN+rVV10 by independent particles, moved to HSE06's gap, without excitons, local fields, phonons or spin–orbit coupling", "program": "dft", "known_error": "We have no test on magnets, and in our tests on 54 other crystals with direct gaps over 1.2 eV, it missed the refractive index measured below the gap by 3% on average."}, "notes": ["In a magnet one shift for all transitions is crude, and those within an ion's own shell, which colour many such crystals, are missing. Local fields would lower the index and the absorption most for light polarised perpendicular to its layers. In our tests on four layered semiconductors, that index less the one within the layers was 0.2 to 0.6 too high, so a large birefringence may be half the real one, and a small one many times too small or of the wrong sign.", "r²SCAN puts lutetium's filled 4f level too high, so it may form the valence top here or mix into it, where a real crystal's doesn't.", "The onsets share the error of HSE06's gap. In our tests on nine magnetic oxides of copper, HSE06's gap was always wider than the measured one, by 1.4 eV on average.", "Coordinates of k are in the reciprocal axes of the conventional cell.", "The remaining notes are on the crystal's structure and ground state.", "r²SCAN binds monovalent Cu in oxides too weakly against divalent Cu and the metal, by about 0.1 eV for each Cu atom in our test against measurement. So it makes Cu₂O unstable against CuO and Cu, though the real one is stable.", "Without a U, the gap in r²SCAN+rVV10 of a compound with moments on an open d shell can be several times too narrow.", "r²SCAN+rVV10 can choose the wrong magnetic order, or give one to a crystal that really has none."], "caution": "Some of these results are doubtful; see the notes after them.", "structure": {"cell": {"a": 6.441, "b": 7.844, "c": 12.94, "alpha": 102.75, "beta": 91.58, "gamma": 101.37}, "sites": [["N", "2i", 0.2158, 0.8909, 0.0504], ["H", "2i", 0.0033, 0.9457, 0.3653], ["H", "2i", 0.0799, 0.6302, 0.9804], ["H", "2i", 0.1083, 0.2247, 0.2963], ["H", "2i", 0.1444, 0.8242, 0.2715], ["H", "2i", 0.1585, 0.2982, 0.4211], ["H", "2i", 0.2175, 0.8918, 0.5152], ["H", "2i", 0.3802, 0.9946, 0.4275], ["H", "2i", 0.3271, 0.2722, 0.8338], ["H", "2i", 0.3647, 0.5113, 0.0613], ["Lu", "2i", 0.4283, 0.5751, 0.6475], ["Cu", "1a", 0, 0, 0], ["C", "2i", 0.0869, 0.8349, 0.3505], ["C", "2i", 0.0734, 0.3322, 0.6487], ["C", "2i", 0.2124, 0.7166, 0.0319], ["C", "2i", 0.2707, 0.873, 0.4351], ["C", "2i", 0.2702, 0.9173, 0.7745], ["C", "2i", 0.3518, 0.1997, 0.1193], ["C", "2i", 0.3733, 0.6535, 0.0746], ["C", "2i", 0.3743, 0.0107, 0.1123], ["C", "2i", 0.3884, 0.7226, 0.4151], ["C", "2i", 0.4559, 0.0422, 0.8437], ["C", "2i", 0.4574, 0.2252, 0.8653], ["O", "2i", 0.0893, 0.9222, 0.8045], ["O", "2i", 0.1367, 0.3626, 0.5603], ["O", "2i", 0.153, 0.4391, 0.7342], ["O", "2i", 0.2038, 0.2206, 0.0598], ["O", "2i", 0.2215, 0.2863, 0.3525], ["O", "2i", 0.3087, 0.8243, 0.6864], ["O", "2i", 0.4491, 0.671, 0.3244], ["O", "2i", 0.4235, 0.6424, 0.4875], ["O", "2i", 0.4779, 0.3269, 0.1787]], "relaxed_in": "r²SCAN+rVV10", "starting_structure": "a measured one from the Crystallography Open Database"}, "values": {"refractive_index_at_long_wavelengths": 1.69, "electronic_permittivity": 2.85, "refractive_index_at_589_nm": 1.71, "refractive_index_at_589_nm_by_polarisation": {"at 36° from c": 1.6, "at 24° from b": 1.74, "at 54° from a": 1.79}, "birefringence_at_long_wavelengths": 0.172, "birefringence_at_589_nm": 0.188, "abbe_number": 39, "onset_of_direct_absorption_at_1_per_μm_eV": 4.68, "onset_above_band_gap_eV": 0.56, "onset_of_direct_absorption_at_10_per_μm_eV": 5.44, "direct_absorption_at_589_nm_per_μm": 0, "efficiency_of_an_ideal_solar_cell_0.5_μm_thick_by_direct_absorption_percent": 0.0}, "ground_state": {"method": "r²SCAN+rVV10", "program": "dft", "energy_above_hull_meV_per_atom": 154, "magnetic_order": "ferromagnetic", "kind_of_order_is_decided_in_this_method": false}, "notes_on_the_results": {"notes": ["Every transition is moved up by 1.84 eV, which makes the least direct gap 4.12 eV, as in HSE06. That is also its band gap.", "The transition across r²SCAN+rVV10's least direct gap, at the zone-boundary point k = (0.5, −0.5, 0.5), is forbidden or nearly so: its Kane energy 2|p|²/m is under 0.01 eV. The first transition at that point whose mean Kane energy is 1 eV or more lies 2.44 eV higher.", "Direct absorption that is under 1 per μm, but can still matter in a thick piece, begins at the least direct gap of 4.12 eV.", "Some polarisation reaches 1 per μm at 4.12 eV, but from 4.19 to 4.65 eV none does, and only at 5.10 eV do they all. The first polarisation lies at 21° from a and the last at 42° from b, 72° apart. In between, the strongest absorption falls back to 0.00 per μm, at 4.25 eV.", "Up to 11 eV, the mean ε₂, smoothed by 0.1 eV, has peaks of 2.3 at 6.7 eV, 2.4 at 8.5 eV and 2.3 at 10.5 eV.", "A weaker band lies below the main absorption, and the onset at 1 per μm may be either's.", "The remaining notes are on the crystal's structure and ground state.", "The magnetic order is undecided, since the lowest states are too close to rank with confidence.", "The gap depends on the order: in r²SCAN+rVV10 and on the same k-points, another state, with opposed spins and no net moment, has a gap that is 0.06 eV wider."]}, "run_times": {"this_property": ["HSE06 single point with band energies (63 atoms, 18 k-points, bands at 7 k-points, spin-polarised): 96 s on 32 vCPUs (AMD EPYC).", "r²SCAN+rVV10 single point with independent-particle optics (63 atoms, 72 k-points, 309 bands, k·p interpolation between the k-points, spin-polarised): 5.8 min on 16 vCPUs (AMD EPYC).", "r²SCAN+rVV10 single point with independent-particle optics (63 atoms, 72 k-points, 1 k-point for the optics, 92 empty bands, spin-polarised): 3.3 min on 16 vCPUs (AMD EPYC).", "Together these used 3.3 vCPU-hours."]}}